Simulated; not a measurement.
{"property": "migration barrier, by several methods", "host": "TiO2", "host_structure": "anatase", "defect": "interstitial Na", "charge": 1, "unpaired_electrons": 0, "definition": "The highest point of the lowest path that was found on which the guest can travel without end in at least one direction, counted from the defect's lowest form (a form is a relaxed local minimum), at a fixed charge and spin. As for diffusion in equilibrium, the path needn't pass through that form, though a guest that starts there has to get out of it first. The guest may take a host atom's site while that atom stays beside it (within 3.3 Å for the lowest form, unless the path has a lower one, and about 4.7 Å on the way, or 0.3 Å more in the larger cell). It leaves out the energy to form the defect, and any trapping at others. That path is r²SCAN's, for travel in all three dimensions. Only this charge was tried. It needn't be the stable one at a given Fermi level.", "in_every_method": "The structures are r²SCAN's, in fixed supercells on the host's r²SCAN lattice, and the other methods' values are at those. A method shares the doubts of those that it builds on. There is no zero-point, thermal or spin–orbit term, and the two functionals have no added dispersion term. The values are for supercells with no spin polarisation, and a state with opposite moments on two parts of the defect can be lower. A charged cell has a uniform background, and no correction, which would nearly cancel in a barrier.", "check_against_measurements": "The only measured barriers of interstitials in oxides were of H, Li and He in TiO₂, SnO₂ and In₂O₃. The methods agreed far better with each other than with those. The search can miss a lower form or path, which no later method would mend, and a measured barrier can include trapping or be along a harder direction.", "methods": [{"method": "r²SCAN", "program": "dft", "how": "Plane-wave PAW DFT, on the host's r²SCAN lattice, with the supercell fixed and all atoms free. Forms were relaxed from many starts and joined by climbing-image elastic bands, in r²SCAN at 420 eV, in 96 sites with one mean-value k-point. The search then went on from its low forms and hops in 216 sites with one mean-value k-point. In all it took 49 relaxations and 25 bands in r²SCAN. r²SCAN's barrier is from single points on the deciding structures, at 520 eV with 2×2×2 k-points. Those runs were made earlier, and aren't among the times below.", "known_error": "It missed 5 measured barriers in oxides by 0.42 eV on average (at worst 1.16 too low).", "barrier_eV": 0.51}, {"method": "HSE06", "program": "dft", "how": "r²SCAN's value, plus the change from r²SCAN to HSE06 in self-consistent single points, in 96 sites at 520 eV with one mean-value k-point.", "known_error": "It missed 5 measured barriers in oxides by 0.44 eV on average (at worst 1.17 too low).", "barrier_eV": 0.49}, {"method": "RPA+ on r²SCAN's orbitals", "program": "dft", "how": "r²SCAN's value, plus the change from r²SCAN to exact exchange with random-phase correlation and a local short-range correction, evaluated once on r²SCAN's orbitals. That is for the whole cell of 96 sites at 500 eV, without the cores' correlation, at the one k-point (½, ½, 0).", "known_error": "It missed 5 measured barriers in oxides by 0.47 eV on average (at worst 1.16 too low). Another k-point moved its change by up to 0.24 eV in a test with a small gap, and by 0.03 or less in four others.", "barrier_eV": 0.52, "each_run_with_its_scf": ["24.8 minutes on 32 vCPUs, with 24 GiB", "23.6 minutes on 32 vCPUs, with 24 GiB"]}, {"method": "RPA+ on HSE06's orbitals", "program": "dft", "how": "HSE06's value, plus the change from HSE06 to exact exchange with random-phase correlation and a local short-range correction, evaluated once on HSE06's orbitals. That is for the whole cell of 96 sites at 500 eV, without the cores' correlation, at the one k-point (½, ½, 0).", "known_error": "It missed 5 measured barriers in oxides by 0.47 eV on average (at worst 1.16 too low). Other k-points moved its change by up to 0.05 eV in five hops in Si and Ge.", "barrier_eV": 0.54, "each_run_with_its_scf": ["28.8 minutes on 32 vCPUs, with 33 GiB", "29.9 minutes on 32 vCPUs, with 34 GiB"]}, {"method": "CCSD(T) embedded in RPA+", "program": "dft", "how": "The value in RPA+ on HSE06's orbitals, plus the change when coupled cluster with singles, doubles and perturbative triples replaces it for 64 electrons on and around 1 Na and 7 O, in the same cell and at the same k-point. It keeps about 8 to 11 virtual natural orbitals for each occupied one, with an MP2 correction for more. The rest of the crystal stays in RPA+.", "known_error": "It missed 5 measured barriers in oxides by 0.46 eV on average (at worst 1.13 too low). A larger region or more virtual orbitals moved it by up to 0.03 eV in five simple closed-shell hops.", "barrier_eV": 0.54, "each_run_with_its_scf_and_rpa": ["80.7 minutes on 32 vCPUs, with 38 GiB", "73.6 minutes on 32 vCPUs, with 38 GiB"]}], "warnings_in_those_runs": {"correlation_precision": "With these settings, the correlated method runs partly below double precision."}, "structures": {"about": "r²SCAN's places in the smaller cell, in Å, of the atoms near the change, at the minimum and then at the saddle, where like atoms are paired by nearness. The saddle needn't lie beside the minimum, so the arrows needn't show a single hop, and an atom's periodic image may be nearer to the guest than the place that is shown. A star marks CCSD(T)'s region.", "unit_cell_ang": [[3.778, 0.0, 0.0], [0.0, 3.778, 0.0], [0.0, 0.0, 9.583]], "supercell_ang": [[-7.556, -7.556, 0.0], [7.556, -7.556, 0.0], [0.0, 7.556, 9.583]], "atoms": ["Na* 0.00 0.00 0.00 → 0.00 0.94 0.61", "O* 0.00 1.88 -0.99 → 0.00 2.06 -1.09", "O* 0.00 -0.01 2.21 → 0.00 -0.17 2.31", "O* 2.07 0.00 -0.19 → 1.87 0.03 -0.18", "O* -2.07 0.00 -0.19 → -1.87 0.03 -0.18", "O* 0.00 -1.88 -0.99 → 0.00 -1.86 -0.98", "O* 1.88 1.87 1.39 → 1.87 1.86 1.40", "O* -1.88 1.87 1.40 → -1.87 1.86 1.40", "Ti -1.98 1.93 -0.61 → -2.03 1.95 -0.68", "Ti 2.01 -0.01 1.87 → 2.03 -0.07 1.91", "Ti 1.98 1.93 -0.61 → 2.03 1.95 -0.68", "Ti -2.01 -0.01 1.87 → -2.03 -0.07 1.91", "Ti 1.98 -1.93 -0.61 → 1.89 -1.84 -0.60", "Ti -1.98 -1.93 -0.61 → -1.89 -1.84 -0.60", "O 1.88 -1.88 1.40 → 1.97 -1.89 1.40", "O -1.89 -1.88 1.40 → -1.97 -1.89 1.40", "O 0.00 3.77 2.22 → 0.00 3.74 2.20"]}, "run_times": ["r²SCAN single point, in the DFT code, 2 runs (97 atoms): 11 to 12 s each on 16 vCPUs (AMD EPYC).", "HSE06 single point, in the DFT code, 2 runs (97 atoms): 83 to 84 s each on 16 vCPUs (AMD EPYC).", "RPA+ single point on r²SCAN's orbitals, in the DFT code, 2 runs (97 atoms): 1,415 to 1,491 s each on 32 vCPUs (AMD EPYC).", "RPA+ single point on HSE06's orbitals, in the DFT code, 2 runs (97 atoms): 1,729 to 1,798 s each on 32 vCPUs (AMD EPYC).", "CCSD(T) within RPA+ single point on HSE06's orbitals, in the DFT code, 2 runs (97 atoms): 4,415 to 4,845 s each on 32 vCPUs (AMD EPYC)."]}